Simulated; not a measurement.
{"formula": "Rb2K2Hg2O", "space_group": "C2/m", "property": "relaxed structure and formation energy", "method": {"name": "r²SCAN", "program": "dft", "known_error": "On layered and molecular crystals in our tests, it missed measured formation enthalpies by 0.09 eV per atom on average, and without dispersion forces made volumes 4% too large. Its competing phases and elements may have used any of our builds. Put on one zero, their energies agreed within 0.13 meV per atom in nine of ten, but about one magnetic run in fifty ended in another state."}, "notes": ["The values with spin–orbit coupling rest on a further run, with no atom moved. All the others leave it out.", "The hull is built from a list of measured and predicted phases of these elements, in the same method. Most of those were relaxed by a learned potential and then loosely by DFT, which in a few left the potential's cell as it was.", "The states at the Fermi level are averaged over about 0.1 eV.", "The formation energy is relative to bcc Rb, bcc K, solid Hg and O₂ molecules.", "Our list of phases has no other structure of this formula, so none was compared."], "structure": {"cell": {"a": 16.389, "b": 4.216, "c": 7.225, "beta": 93.7}, "sites": [["Rb", "4i", 0.4698, 0, 0.2395], ["K", "4i", 0.1502, 0, 0.1112], ["Hg", "4i", 0.21, 0, 0.6053], ["O", "2a", 0, 0, 0]], "relaxed_in": "r²SCAN", "before_relaxation": {"source": "a calculated one from the Alexandria database", "space_group": "C2/m", "cell": {"a": 16.475, "b": 4.26, "c": 7.635, "beta": 96.24}, "sites": [["Rb", "4i", 0.4721, 0, 0.2311], ["K", "4i", 0.1526, 0, 0.1173], ["Hg", "4i", 0.205, 0, 0.6003], ["O", "2a", 0, 0, 0]]}}, "values": {"formation_energy_eV_per_atom": -0.583, "energy_above_hull_meV_per_atom": 60, "cohesive_energy_eV_per_atom": 1.58, "band_gap_eV": 0.0, "states_at_fermi_level_per_eV_per_atom": 0.28, "unenhanced_sommerfeld_coefficient_mJ_per_K2_per_mol_of_atoms": 0.65, "density_g_per_cm3": 4.44, "volume_Å3_per_atom": 35.58, "magnetic_order": "none", "formation_energy_with_spin_orbit_eV_per_atom": -0.591, "band_gap_with_spin_orbit_eV": 0.0, "states_at_fermi_level_with_spin_orbit_per_eV_per_atom": 0.25, "dimensions_of_bonding": 2, "is_polar": false, "nearest_neighbours_Å": {"K–O": 2.54, "Rb–O": 2.79, "Hg–Hg": 2.96}, "neighbours": {"Rb": "2 O at 2.79 Å (98° apart)", "K": "1 O at 2.54 Å and 3 Hg at 3.64 Å", "Hg": "2 Hg at 2.96 Å (91° apart) and 3 K at 3.64 Å", "O": "2 K at 2.54 Å and 4 Rb at 2.79 Å [OK₂Rb₄ octahedron, angles 82 to 98°]"}, "shortest_distances_of_other_pairs_Å": {"Rb–Rb": 3.66, "Rb–K": 3.75, "Rb–Hg": 3.85}, "lowest_mixture_of_other_formulas": [{"formula": "RbHg", "space_group": "P-1", "share_of_atoms": 0.571, "formation_energy_eV_per_atom": -0.25, "structure_is_by_analogy": true}, {"formula": "K2O", "space_group": "Fm-3m", "share_of_atoms": 0.429, "formation_energy_eV_per_atom": -1.167, "structure_is_from": "the Materials Project"}], "energy_above_that_mixture_meV_per_atom": 60}, "notes_on_the_results": {"notes": ["DFT reaches this structure both by itself and after a learned potential has taken the relaxation's first steps. No distortion of lower symmetry was looked for, except any that an order of spins or orbitals brings, so the crystal may be unstable against one.", "The strongest bonds, judged by their lengths, form layers, and the shortest contact between those is Rb–Rb at 3.83 Å.", "No moments survive from a start with parallel spins.", "It has no gap, as the valence and conduction bands overlap, by at least 0.30 eV.", "With spin–orbit coupling it has no gap, as the valence and conduction bands overlap by at least 0.25 eV. Without it there is none, as they overlap by at least 0.30 eV. The two overlaps come from different k-points, so a change in them needn't all be the coupling's."]}, "run_times": {"relaxation_and_ground_state": ["The learned potential PET-MAD, first guess at the structure, which DFT may not use (7 atoms): 16 s on 4 vCPUs (AMD EPYC).", "r²SCAN single point, 4 runs (7 atoms): from 10 s (150 k-points, light settings) to 40 s (150 k-points, spin-polarised, light settings) on 4 vCPUs (Intel Xeon), summing to 93 s.", "r²SCAN relaxation, 2 runs (7 atoms): 20 s (162 k-points, 8 steps) and 21 s (360 k-points, 6 steps) on 16 vCPUs (Intel Xeon).", "r²SCAN relaxation, 2 runs (7 atoms, 60 k-points): 21 s (2 steps) and 25 s (4 steps) on 4 vCPUs (Intel Xeon).", "r²SCAN single point with band energies (7 atoms, 200 k-points, bands at 282 k-points): 17 s on 16 vCPUs (Intel Xeon).", "r²SCAN single point with band energies, 2 runs (7 atoms, 200 k-points): 33 s (bands at 15 k-points) and 37 s (bands at 27 k-points) on 4 vCPUs (Intel Xeon).", "r²SCAN single point with density of states (7 atoms, 80 k-points, 640-point k-mesh for the density of states): 12 s on 16 vCPUs (Intel Xeon).", "r²SCAN+SOC single point with density of states (7 atoms, 80 k-points, 640-point k-mesh for the density of states): 41 s on 16 vCPUs (Intel Xeon).", "r²SCAN+SOC single point with band energies (7 atoms, 80 k-points, bands at 12 k-points): 14 s on 16 vCPUs (Intel Xeon).", "Together these used 48 vCPU-minutes."]}}